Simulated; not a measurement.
{"formula": "HgCr2Se4", "space_group": "Fd-3m", "property": "relaxed structure and ground state", "method": {"name": "r²SCAN", "program": "VASP 6.6.1", "in_general": "The crystal is relaxed with density functional theory in VASP, a plane-wave PAW code, using r²SCAN, a meta-GGA functional, with spin. DFT starts from a learned potential's guess (PET-MAD or PET-OMat) where that lies near the starting structure, and from the starting structure too where the guess goes far. A few collinear magnetic orders are tried wherever a moment survives, and the relaxation keeps the starting symmetry unless such an order lowers it. All this is at 0 K, for perfectly ordered crystals, without zero-point energy, spin–orbit coupling, a Hubbard U or long-range dispersion forces. VASP gives the energies, forces and stresses, and our own optimiser moves the atoms and the cell, with the stress corrected for the finite cutoff.", "caveats": ["In our tests r²SCAN made most magnetic metals' net moments too large, a few by over half. A weak moment can be several times too large, and even a large one may not be real.", "The ground state's runs didn't search the filling of the open d or f shell, so a state of lower energy, perhaps with a gap, may have been missed."]}, "notes": ["In our tests r²SCAN made most magnetic metals' net moments too large, a few by over half. A weak moment can be several times too large, and even a large one may not be real."], "structure": {"origin_choice": 2, "cell": {"a": 10.829}, "sites": [["Hg", "8a", 0.125, 0.125, 0.125], ["Cr", "16d", 0.5, 0.5, 0.5], ["Se", "32e", 0.2654, 0.2654, 0.2654]], "relaxed_in": "r²SCAN", "starting_structure": "a calculated one from the Materials Project", "before_relaxation": {"space_group": "Fd-3m", "origin_choice": 2, "cell": {"a": 10.838}, "sites": [["Hg", "8a", 0.125, 0.125, 0.125], ["Cr", "16d", 0.5, 0.5, 0.5], ["Se", "32e", 0.2655, 0.2655, 0.2655]]}}, "values": {"volume_Å3_per_atom": 22.68, "density_g_per_cm3": 6.49, "formation_energy_eV_per_atom": -0.706, "cohesive_energy_eV_per_atom": 3.21, "band_gap_eV": 0.0, "magnetic_order": "ferromagnetic", "net_spin_moment_μB_per_formula_unit": 6.0, "largest_atomic_spin_moment_μB": 2.94}, "notes_on_the_results": {"notes": ["Relaxed HgCr₂Se₄: space group Fd-3m, 14 atoms in the primitive cell, 22.68 Å³ per atom, 6.49 g/cm³", "Neighbours: Hg has 4 Se at 2.63 Å [HgSe₄ tetrahedron]. Cr has 6 Se at 2.55 Å [CrSe₆ octahedron, angles 82 to 98°]. Se has 3 Cr at 2.55 Å and 1 Hg at 2.63 Å. The shortest Cr–Cr distance is 3.83 Å.", "Formation energy: −0.706 eV per atom, from solid Hg (space group R-3m), antiferromagnetic bcc Cr (space group Im-3m) and trigonal Se (space group P3_121).", "Magnetism: ferromagnetic, with a net moment of 6.00 μB per formula unit (μ₀M = 0.440 T). The moments within atomic spheres, whose radii are about 0.4 of each atom's shortest bond and so grow with it, are Cr 2.94, Se −0.10 μB.", "This is the lowest state found from six collinear starts. On the structure relaxed from parallel spins, rougher runs with fewer k-points give the states these energies in meV per Cr, by the share of Cr–Cr pairs that are opposed: parallel, 0; 1/4 at 3.83 Å and half at 6.63 Å, +16.3; 1/3 at 3.83 Å and 2/3 at 6.63 Å, +21; 2/3 at 3.83 Å and 1/3 at 6.63 Å, +51. With each relaxed and with the full k-points, the best other state lies 16.5 meV per Cr higher. The gap depends on that small lead: on the k-points of the final runs in r²SCAN, the opposed order at +16.5 meV per Cr has a gap of about 0.7 eV, where this one has none. The list leaves out further states, from +59 up.", "Band gap (r²SCAN): none, or under 0.05 eV, as the valence and conduction bands touch or nearly do. They are at most 0.03 eV apart, and the search goes no further. The density of states at the Fermi level, averaged over about 0.1 eV, is under 0.02 per eV per atom. It is a half-metal: the majority spin has a gap of 0.63 eV, with the Fermi level 0.15 eV above the gap's lower edge."]}, "run_times": {"this_calculation": ["VASP, r²SCAN single point, 4 runs (14 atoms, light settings): from 2.8 min (16 k-points, spin-polarised) to 7.1 min (4×4×4 k-mesh, spin-polarised) on 4 vCPUs (AMD EPYC), summing to 17 min.", "VASP, r²SCAN single point, 5 runs (spin-polarised): from 4.1 min (14 atoms, 6×6×6 k-mesh) to 42 min (28 atoms, 108 k-points) on 16 vCPUs (AMD EPYC), summing to 70 min.", "The learned potential PET-OMat, finite-difference Hessian to precondition DFT's relaxation, 2 runs: 7 s (14 atoms) and 11 s (28 atoms) on 4 vCPUs (AMD EPYC).", "VASP, r²SCAN relaxation (14 atoms, 4×4×4 k-mesh, spin-polarised, 5 steps): 9.9 min on 16 vCPUs (AMD EPYC).", "VASP, r²SCAN relaxation (28 atoms, 108 k-points, spin-polarised, 3 steps): 31 min on 32 vCPUs (AMD EPYC).", "VASP, r²SCAN single point with band energies (14 atoms, 6×6×6 k-mesh, bands at 112 k-points, spin-polarised): 30 min on 16 vCPUs (AMD EPYC).", "Together these used 47 vCPU-hours."]}}